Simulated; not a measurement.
{"formula": "CaC2", "space_group": "I4/mmm", "property": "point defect", "of": {"defect": "B on C's site"}, "method": {"name": "HSE06 supercell at one k-point, with the atoms held where r²SCAN left them after a search in PBEsol, and corrected for its size", "program": "VASP 6.6.1, with our DFT code for the band gap and the permittivities, and pydefect 0.10.1 for the correction"}, "notes": ["Charges from +1 to −1 were calculated, in a supercell of 48 atoms whose images lie 10.0 Å apart. There, at one mean-value k-point, away from Γ, VASP relaxed ten defect structures with PBEsol, and then, with r²SCAN, the best at each charge that the defect held. A relaxation stops, often at its first step in the second functional, once it is predicted to gain under 4 meV more in the first or 8 meV in the second, and that gain is counted. One that runs out of steps may have up to 50 meV left. The size correction (after Kumagai and Oba) uses a static permittivity of 7.4 to 10.3 by axis.", "Only the nearest neighbours are listed, so longer bonds may be left out.", "The remaining notes are on the crystal's structure and ground state.", "The gap in r²SCAN is typically 20 to 30% too narrow, by our tests."], "caution": "Some of these results are doubtful; see the notes after them.", "structure": {"cell": {"a": 3.866, "c": 6.393}, "sites": [["Ca", "2a", 0, 0, 0], ["C", "4e", 0, 0, 0.4021]], "relaxed_in": "r²SCAN", "starting_structure": "a calculated one from the Materials Project"}, "values": {"host_band_gap_eV": 2.61, "stable_charges": [1, 0], "transition_levels": [{"charges": "+1/0", "above_valence_band_eV": 2.54, "below_conduction_band_eV": 0.07, "kind": "shallow donor"}]}, "ground_state": {"method": "r²SCAN", "program": "our DFT code", "energy_above_hull_meV_per_atom": 94, "magnetic_order": "none"}, "notes_on_the_results": {"notes": ["VASP then ran HSE06 on two of the defect's structures and on the perfect cell, with the atoms held. Those are the states that were stable in r²SCAN or might become so, and the hybrid hasn't tested any other charge. The valence-band top is the perfect cell's highest level, moved by r²SCAN's step from its k-point to the true top, and the gap of 2.6 eV is HSE06's by our DFT code.", "As the Fermi level rises through the gap, the defect's charge goes from +1 to 0. (+1/0) is shallow: no deeper state of its electron was found, and a hydrogen-like model with a calculated band mass of 0.45 free-electron masses binds it by roughly 0.072 eV. No negative state was found to be stable in the gap.", "Counting from the valence-band top, the study from r²SCAN's energies, in the same gap, has (+1/0) shallow, about 0.072 eV from the conduction-band bottom by a hydrogen-like model.", "At a charge of +1, it has 2 C at 1.37 to 1.49 Å, where C had 1 C at 1.25 Å, and lies 0.9 Å off the site, and 2 C atoms have moved 0.8 to 1.0 Å towards the defect's site.", "In HSE06 some of the charge is in a band at a charge of 0, so that state is left out.", "These further numbers aren't settled. A state at a charge of 0 isn't counted, since some of the charge is in a band. If it is counted, then by HSE06's own states, at +1 and 0, (+1/0) lies 0.05 eV inside the conduction band. The energy of so spread an electron depends on the cell. At its one k-point, the perfect crystal's lowest empty level lies 0.21 eV above the conduction-band bottom, and the electron gains up to 0.17 eV by exchange with itself.", "A shallow level's depth isn't the hybrid's own, since the model takes its mass and permittivity from the study in r²SCAN. HSE06 often makes so wide a gap too narrow, by a few tenths of an eV or, in the widest, by over 2 eV, so levels may lie further from one edge or both than is given, and one just inside the true gap may be missed.", "Another form of this crystal is 4 meV per atom lower, so this one may be unstable to a distortion that this supercell can't hold."], "on_the_method": {"known_error": "Only two deep acceptors' levels were checked, which were 0.06 and 0.13 eV deeper than measured."}}, "run_times": {"this_property": ["Our DFT code, r²SCAN single point (3 atoms, 200 k-points): 4 s on 4 vCPUs (AMD EPYC).", "Our DFT code, HSE06 single point with band energies (3 atoms, 6×6×6 k-mesh, bands at 3 k-points): 11 s on 16 vCPUs (AMD EPYC).", "Our DFT code, r²SCAN single point with band energies (3 atoms, 432 k-points, bands at 4 k-points): 4 s on 4 vCPUs (AMD EPYC).", "Our DFT code, r²SCAN DFPT Γ-point phonons, permittivity and Born charges with their ground state (3 atoms, 7×7×7 k-mesh, further k-points of its own for the field's response): 14 s on 4 vCPUs (AMD EPYC).", "pydefect, finite-size charge corrections, 10 runs: 2 to 3 s each on 4 vCPUs (AMD EPYC), summing to 28 s.", "Its runs, timed or not, include those on the perfect crystal, and the semilocal search for the defect's structures."]}}